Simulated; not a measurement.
{"formula": "Ti5Si3B", "space_group": "P6_3/mcm", "property": "electric field gradients and quadrupole couplings", "method": {"name": "r²SCAN", "program": "dft", "known_error": "In our tests on 74 crystals, 83 quadrupole couplings of various elements lay typically 10% from the measured ones, and within 25% four times in five, though small ones can be far off."}, "notes": ["The gradients are for atoms at rest. Vzz is the tensor's principal value of largest size. A coupling is the size of eQVzz/h, for the isotope's tabulated quadrupole moment Q (Stone, IAEA, INDC(NDS)-0833, 2021). A site's number counts its element's sites in the structure's order."], "caution": "Some of these results are doubtful; see the notes after them.", "structure": {"cell": {"a": 7.519, "c": 5.126}, "sites": [["Ti", "4d", "1/3", "2/3", 0], ["Ti", "6g", 0.2449, 0, 0.25], ["Si", "6g", 0.6012, 0, 0.25], ["B", "2b", 0, 0, 0]], "relaxed_in": "r²SCAN", "starting_structure": "a calculated one from the Open Quantum Materials Database"}, "values": {"sites": {"Ti1": {"Vzz_1e21_V_per_m2": -1.73, "asymmetry": 0.0, "isotope": "49Ti", "quadrupole_coupling_size_MHz": 10.3, "highest_NQR_line_MHz": 2.22}, "Ti2": {"Vzz_1e21_V_per_m2": -2.15, "asymmetry": 0.57, "isotope": "49Ti", "quadrupole_coupling_size_MHz": 12.8, "highest_NQR_line_MHz": 2.65}, "Si": {"Vzz_1e21_V_per_m2": -3.51, "asymmetry": 0.85}, "B": {"Vzz_1e21_V_per_m2": 0.75, "asymmetry": 0.0, "Vzz_axis": "along c", "isotope": "11B", "quadrupole_coupling_size_MHz": 0.733, "highest_NQR_line_MHz": 0.366}}}, "ground_state": {"method": "r²SCAN", "program": "dft", "energy_above_hull_meV_per_atom": 33, "magnetic_order": "none"}, "notes_on_the_results": {"notes": ["By Löwdin's projections, B's p orbital along the axis of Vzz holds 0.78 electrons, and the two across it 0.92 each on average. These counts move charge from anions to cations, so they compare only between sites with like neighbours, and to about 0.03 electron. In our tests an imbalance of under 0.2 electron followed the gradient poorly.", "At Ti1, Ti2 and Si, a coarser mesh of k-points may change the gradient by up to a quarter, or by 0.04 × 10²¹ V/m² where it is small.", "Where the asymmetry is near 1, Vzz's sign and axis say little."]}, "run_times": {"this_property": ["r²SCAN single point with electric field gradients (18 atoms, 1,053 k-points): 11 s on 16 vCPUs (AMD EPYC).", "r²SCAN single point with electric field gradients (18 atoms, 490 k-points): 25 s on 4 vCPUs (AMD EPYC).", "r²SCAN single point (18 atoms, 490 k-points): 28 s on 4 vCPUs (AMD EPYC).", "Together these used 6.5 vCPU-minutes."]}}